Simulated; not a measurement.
{"material": "amorphous SiO₂/largely crystalline HfO₂ with an oxide layer of 50% Ca and 50% Na", "family": "dipole layers between amorphous silica and largely crystalline hafnia", "design": {"dopant": "Na", "codopant": "Ca", "share": 50}, "added_cations_1e14_per_cm2": {"Ca": 3.63, "Na": 3.63}, "method": "Learned potentials made this structure. NEP89 quenched the two films, and PET-MAD relaxed them, and then, with every mass set to 25 u, melted the middle of the stack at 5000 K, held it at 3200 K for 4.5 ps, cooled it to 1400 K in 9 ps and then to 100 K, and relaxed it. r²SCAN at 500 eV (PAW, Γ point, dipole correction) then relaxed it for up to 12 steps, towards 0.12 eV/Å. Atoms tagged 0 stayed where the potentials put them, and those tagged 2 moved as one body. The undoped stacks' and crystalline oxides' values were calculated beforehand in the DFT code, with the same PAW files. A threshold shift is the vacuum step of a blank, which is the same stack with a layer of HfO₂, less this stack's.", "check_against_measurements": "This method missed its check: for six elements, differences between mean shifts were 0.32 V off, where 0.25 was allowed and predicting no change gives 0.44. That supports a large change's direction, and not its size. The other quantities are unchecked. No measured shift was compared for Ca. No measured shift was compared for Na.", "limits": "There is no silicon channel, gate metal or fixed charge, and the layer was put at the interface by hand. The potentials have no explicit long-range electrostatics. PET-MAD's energies favour large dipoles more than r²SCAN's do, so it probably exaggerates differences between layers. The slab's free faces can set its gap. The melt's height is fixed by an assumed volume for each oxide, which the added thickness mostly repeats.", "note": "This is one small glass. Its step scatters from glass to glass by 0.6 to 1.2 V, depending on the layer, so only the mean of many is a prediction. A state's shares are as the DFT code divides it among the atoms, and another division would give other shares.", "zero_of_the_shifts": "The blank only adds HfO₂ to HfO₂, which should shift nothing, yet its vacuum step lies 0.26 ± 0.05 V from that of the stack with no layer, for an unknown cause. So the zero of these shifts is unsure by about that much, and those from the blank were mostly more negative than the measured ones.", "threshold_shift_of_all_cells_V": {"mean": -1.185, "standard_error": 0.087, "cells": 128, "mean_from_the_stack_with_no_layer": -0.92}, "r2SCAN": {"vacuum_step_hafnia_less_silica_eV": -1.841, "slab_gap_eV": 2.937, "highest_filled_state_shares": {"O": 0.93, "Si": 0.05, "Hf": 0.0, "Ca": 0.0, "Na": 0.02}, "lowest_empty_state_shares": {"O": 0.4, "Si": 0.0, "Hf": 0.59, "Ca": 0.0, "Na": 0.0}, "threshold_shift_V": 0.297, "largest_force_left_eV_per_angstrom": 0.089, "dopants": {"Ca": {"effective_coordination_number": 5.19, "oxygen_bond_angstrom": 2.341, "share_of_its_oxygens_on_Si": 0.6, "share_of_its_oxygens_on_Hf": 0.5}, "Na": {"effective_coordination_number": 3.73, "oxygen_bond_angstrom": 2.372, "share_of_its_oxygens_on_Si": 0.8, "share_of_its_oxygens_on_Hf": 0.4}}, "Si_O_Si_bridges": 40, "oxygens_on_one_Si": 17, "O_O_bonds": 0}, "structure_from_the_learned_potentials": {"cell_angstrom": [10.5, 10.5, 29.0], "elements": "O Si Si Si O O O Si O O O O O O O Si O O Si Si O O Si O O Si O O Si O Si O Si O Si O O O Si O O O O O Si Si O O O Si O O O O Si O O Si O O O O O Si O Si O Si Si Si O O O O O Hf O Hf O O Hf Hf Hf Hf Hf O O O Hf O O O O Hf O Hf O O O O O O O O O O O O O Hf O Hf Hf O Hf Hf O O O O Hf Hf O O O Hf O O Hf O Hf Hf Hf O O O Hf O O O O Hf O O Ca O Ca Na O Na O O Na Ca O Na O Ca", "tags": "11101010011010101100010010001110100001111110111101101010100001010011101011112111111121212122222122121222122212212221111121112221112222112212212111111111111111", "positions_angstrom": [[9.096, 3.816, 15.17], [5.925, 9.596, 10.523], [1.776, 10.338, 13.747], [6.634, 8.382, 7.749], [4.751, 2.251, 16.204], [3.826, 2.789, 9.064], [8.626, 9.008, 11.916], [9.465, 2.589, 8.517], [0.504, 2.255, 8.053], [7.551, 7.156, 13.449], [0.826, 7.526, 11.072], [0.215, 10.23, 8.011], [6.189, 8.321, 11.5], [9.564, 5.928, 6.33], [4.288, 9.854, 10.334], [0.152, 10.073, 6.375], [10.209, 3.879, 12.397], [7.045, 3.084, 11.067], [8.408, 1.641, 6.08], [4.251, 2.934, 7.524], [5.741, 6.997, 7.751], [2.688, 10.058, 12.409], [5.97, 5.375, 7.672], [7.142, 5.053, 6.608], [6.615, 5.625, 11.675], [5.689, 0.572, 6.342], [8.088, 7.968, 7.206], [10.138, 7.206, 8.64], [1.422, 1.382, 18.81], [2.314, 9.168, 14.803], [6.165, 4.468, 10.707], [8.391, 1.663, 7.715], [3.433, 3.096, 10.589], [6.766, 9.087, 9.191], [2.854, 0.858, 6.388], [1.548, 0.157, 5.716], [4.211, 0.313, 5.672], [1.662, 0.6, 10.19], [10.221, 6.79, 10.235], [6.519, 2.17, 13.418], [4.515, 4.237, 11.017], [7.864, 7.527, 15.905], [1.893, 3.539, 10.817], [4.683, 4.481, 7.225], [10.037, 4.269, 16.359], [6.764, 6.758, 14.882], [3.393, 7.779, 17.544], [9.778, 2.633, 10.124], [3.076, 2.492, 6.463], [7.139, 1.722, 12.02], [0.103, 5.188, 10.119], [6.43, 4.784, 9.108], [8.683, 6.783, 10.91], [9.149, 4.119, 8.12], [7.65, 7.631, 11.864], [2.651, 0.53, 7.998], [6.724, 5.179, 14.853], [9.586, 7.378, 7.107], [9.504, 0.503, 5.682], [8.792, 3.213, 5.681], [6.974, 1.133, 5.492], [1.107, 4.435, 16.053], [6.045, 9.573, 6.836], [3.065, 0.248, 10.992], [5.433, 1.809, 7.379], [8.686, 4.574, 6.627], [0.174, 10.153, 13.392], [9.062, 10.126, 12.965], [0.216, 3.797, 10.906], [1.196, 0.878, 8.632], [8.664, 1.124, 12.413], [10.424, 8.464, 6.209], [8.465, 2.752, 19.881], [4.883, 10.408, 19.663], [1.156, 2.575, 19.887], [8.306, 6.925, 17.988], [10.161, 1.278, 21.693], [3.189, 4.021, 19.329], [4.868, 7.814, 19.8], [9.807, 3.216, 17.667], [4.919, 1.407, 17.967], [10.079, 4.192, 19.473], [10.288, 9.323, 19.328], [6.672, 9.438, 19.45], [6.661, 5.057, 23.082], [1.389, 5.048, 19.341], [4.912, 9.009, 23.446], [4.838, 2.661, 19.664], [4.912, 7.641, 21.976], [3.524, 5.076, 17.648], [3.156, 3.807, 21.496], [6.66, 6.525, 21.687], [10.164, 3.806, 21.499], [10.16, 5.056, 23.085], [3.158, 1.278, 21.691], [8.491, 1.505, 18.09], [4.908, 3.76, 23.446], [1.413, 9.006, 23.448], [6.553, 8.218, 17.851], [10.16, 6.526, 21.692], [6.626, 0.258, 17.822], [1.413, 3.759, 23.459], [1.41, 0.948, 23.508], [8.41, 0.952, 23.507], [3.701, 1.712, 11.417], [8.407, 6.204, 23.505], [6.668, 3.804, 21.499], [4.912, 0.95, 23.5], [4.922, 5.172, 19.721], [4.911, 2.391, 21.975], [6.668, 9.054, 21.493], [3.988, 8.927, 15.89], [1.41, 7.64, 21.973], [1.409, 6.202, 23.506], [8.411, 7.643, 21.974], [7.286, 9.724, 16.017], [6.82, 2.78, 17.899], [9.885, 8.342, 17.655], [6.668, 5.566, 17.816], [1.435, 8.018, 19.709], [10.161, 10.303, 23.079], [3.299, 9.142, 19.274], [0.061, 0.772, 18.141], [8.459, 5.341, 19.509], [3.162, 6.526, 21.691], [6.663, 10.306, 23.078], [10.163, 9.055, 21.492], [8.498, 10.468, 19.457], [6.734, 4.122, 19.378], [8.42, 7.965, 19.798], [1.41, 2.393, 21.982], [8.413, 2.395, 21.98], [3.16, 10.302, 23.078], [8.416, 3.76, 23.457], [8.338, 0.959, 16.203], [9.746, 5.684, 17.189], [3.16, 5.055, 23.083], [6.664, 1.277, 21.688], [2.061, 1.302, 14.346], [4.912, 6.203, 23.509], [8.414, 9.009, 23.449], [4.943, 6.488, 18.174], [3.16, 9.054, 21.491], [3.697, 10.241, 17.425], [8.212, 4.735, 13.054], [6.461, 0.495, 11.161], [2.674, 2.887, 15.856], [10.017, 8.244, 15.1], [2.671, 2.168, 18.06], [10.333, 2.268, 13.873], [5.288, 7.374, 15.367], [8.357, 9.709, 14.353], [2.589, 6.307, 11.211], [6.827, 3.048, 15.514], [1.784, 0.01, 19.579], [4.565, 1.196, 13.791], [5.51, 10.056, 15.277], [1.5, 6.378, 17.569]]}, "structure_after_r2SCAN": {"cell_angstrom": [10.5, 10.5, 29.0], "elements": "O Si Si Si O O O Si O O O O O O O Si O O Si Si O O Si O O Si O O Si O Si O Si O Si O O O Si O O O O O Si Si O O O Si O O O O Si O O Si O O O O O Si O Si O Si Si Si O O O O O Hf O Hf O O Hf Hf Hf Hf Hf O O O Hf O O O O Hf O Hf O O O O O O O O O O O O O Hf O Hf Hf O Hf Hf O O O O Hf Hf O O O Hf O O Hf O Hf Hf Hf O O O Hf O O O O Hf O O Ca O Ca Na O Na O O Na Ca O Na O Ca", "tags": "11101010011010101100010010001110100001111110111101101010100001010011101011112111111121212122222122121222122212212221111121112221112222112212212111111111111111", "positions_angstrom": [[8.942, 3.815, 15.032], [5.845, 9.545, 10.479], [1.611, 10.258, 13.631], [6.634, 8.382, 7.749], [4.589, 2.186, 15.982], [3.826, 2.789, 9.064], [8.4, 8.9, 11.766], [9.465, 2.589, 8.517], [0.504, 2.255, 8.053], [7.408, 7.123, 13.371], [0.749, 7.538, 11.091], [0.215, 10.23, 8.011], [6.009, 8.215, 11.398], [9.564, 5.928, 6.33], [4.211, 9.817, 10.268], [0.152, 10.073, 6.375], [10.224, 3.84, 12.398], [7.015, 3.093, 11.072], [8.408, 1.641, 6.08], [4.251, 2.934, 7.524], [5.741, 6.997, 7.751], [2.64, 10.034, 12.37], [5.97, 5.375, 7.672], [7.142, 5.053, 6.608], [6.578, 5.686, 11.593], [5.689, 0.572, 6.342], [8.088, 7.968, 7.206], [10.138, 7.206, 8.64], [1.257, 1.351, 18.566], [2.117, 9.075, 14.686], [6.14, 4.461, 10.684], [8.391, 1.663, 7.715], [3.434, 3.072, 10.588], [6.766, 9.087, 9.191], [2.854, 0.858, 6.388], [1.548, 0.157, 5.716], [4.211, 0.313, 5.672], [1.624, 0.607, 10.19], [10.188, 6.771, 10.231], [6.398, 2.056, 13.336], [4.514, 4.216, 11.029], [7.751, 7.4, 15.769], [1.904, 3.523, 10.823], [4.683, 4.481, 7.225], [9.916, 4.225, 16.206], [6.62, 6.665, 14.768], [3.218, 7.741, 17.352], [9.767, 2.639, 10.123], [3.076, 2.492, 6.463], [7.054, 1.663, 11.949], [0.159, 5.183, 10.121], [6.43, 4.784, 9.108], [8.651, 6.66, 10.882], [9.149, 4.119, 8.12], [7.455, 7.442, 11.742], [2.651, 0.53, 7.998], [6.557, 5.092, 14.664], [9.586, 7.378, 7.107], [9.504, 0.503, 5.682], [8.792, 3.213, 5.681], [6.974, 1.133, 5.492], [0.961, 4.451, 15.859], [6.045, 9.573, 6.836], [3.029, 0.225, 10.959], [5.433, 1.809, 7.379], [8.686, 4.574, 6.627], [0.044, 10.015, 13.198], [8.923, 9.992, 12.797], [0.229, 3.781, 10.902], [1.196, 0.878, 8.632], [8.561, 1.026, 12.298], [10.424, 8.464, 6.209], [8.309, 2.722, 19.655], [4.717, 10.386, 19.468], [0.98, 2.532, 19.654], [8.155, 6.872, 17.826], [9.995, 1.247, 21.466], [3.018, 3.988, 19.101], [4.729, 7.785, 19.565], [9.711, 3.124, 17.463], [4.754, 1.376, 17.749], [9.909, 4.176, 19.244], [10.141, 9.298, 19.105], [6.503, 9.413, 19.236], [6.495, 5.026, 22.854], [1.236, 5.016, 19.159], [4.746, 8.978, 23.219], [4.671, 2.634, 19.445], [4.746, 7.61, 21.749], [3.356, 5.034, 17.414], [2.991, 3.776, 21.269], [6.495, 6.494, 21.46], [9.998, 3.775, 21.272], [9.994, 5.025, 22.857], [2.993, 1.246, 21.463], [8.335, 1.465, 17.885], [4.742, 3.729, 23.219], [1.248, 8.975, 23.22], [6.43, 8.213, 17.633], [9.994, 6.494, 21.464], [6.459, 0.237, 17.619], [1.247, 3.728, 23.231], [1.244, 0.918, 23.281], [8.245, 0.921, 23.28], [3.686, 1.679, 11.399], [8.241, 6.173, 23.278], [6.502, 3.774, 21.271], [4.746, 0.919, 23.273], [4.74, 5.146, 19.49], [4.746, 2.36, 21.748], [6.502, 9.023, 21.266], [3.827, 8.864, 15.708], [1.244, 7.61, 21.746], [1.244, 6.171, 23.278], [8.246, 7.612, 21.746], [7.135, 9.655, 15.839], [6.658, 2.752, 17.695], [9.759, 8.27, 17.459], [6.519, 5.534, 17.62], [1.275, 7.984, 19.498], [9.995, 10.272, 22.852], [3.152, 9.113, 19.064], [-0.102, 0.703, 17.924], [8.27, 5.306, 19.359], [2.997, 6.495, 21.464], [6.497, 10.275, 22.85], [9.997, 9.024, 21.265], [8.34, 10.429, 19.24], [6.559, 4.093, 19.167], [8.257, 7.94, 19.594], [1.244, 2.362, 21.755], [8.247, 2.364, 21.753], [2.994, 10.271, 22.85], [8.25, 3.729, 23.23], [8.162, 0.921, 16.0], [9.616, 5.572, 17.144], [2.994, 5.024, 22.855], [6.499, 1.246, 21.461], [1.823, 1.218, 14.264], [4.747, 6.172, 23.281], [8.248, 8.978, 23.222], [4.777, 6.44, 17.923], [2.994, 9.023, 21.264], [3.574, 10.186, 17.216], [8.247, 4.755, 12.974], [6.348, 0.462, 11.092], [2.55, 2.935, 15.584], [9.917, 8.192, 14.964], [2.499, 2.14, 17.811], [10.1, 2.117, 13.817], [5.145, 7.254, 15.32], [8.255, 9.61, 14.218], [2.502, 6.276, 11.02], [6.683, 2.993, 15.347], [1.646, -0.012, 19.345], [4.454, 1.108, 13.7], [5.369, 9.944, 15.064], [1.323, 6.385, 17.414]]}, "run_times": ["melt and quench of 2 cells with the learned potential PET-MAD, 64 runs (158 atoms): 2,185 to 5,118 s each on 4 vCPUs (AMD EPYC, Intel Xeon).", "r²SCAN relaxation, 128 runs (158 atoms): 114 to 1,376 s each on 16 vCPUs (AMD EPYC, Intel Xeon).", "HSE06 single point, 4 runs (158 atoms): 381 to 628 s each on 16 vCPUs (AMD EPYC)."]}